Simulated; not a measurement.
{"formula": "AgPtO2", "space_group": "C2/m", "property": "relaxed structure and formation energy", "method": {"name": "r²SCAN", "program": "our DFT code", "known_error": "On oxides and halides in our tests, it missed measured formation enthalpies by 0.07 eV per atom and volumes by 1% on average. Its competing phases and elements may have used any of our builds. Put on one zero, their energies agreed within 0.13 meV per atom in nine of ten, but about one magnetic run in fifty ended in another state."}, "notes": ["A learned potential took the relaxation's first steps, and DFT finished it. No distortion of lower symmetry was looked for, except any that an order of spins or orbitals brings, so the crystal may be unstable against one.", "The values with spin–orbit coupling rest on a further run, with no atom moved. All the others leave it out. In our tests on six compounds, our DFT code and VASP differed by 0.01 eV per atom on average in the coupling's effect on the formation energy.", "The hull is built from a list of measured and predicted phases of these elements, in the same method. Most of those were relaxed by a learned potential and then loosely by DFT, which in a few left the potential's cell as it was.", "In our tests the cohesive energies of 22 transition metals missed by 0.4 eV per atom on average, and a compound carries its elements' errors in proportion.", "A label such as O1 counts that element's sites, in the structure's order.", "The formation energy is relative to fcc Ag, fcc Pt and O₂ molecules.", "The relaxed crystal is itself among the listed phases, one from the Materials Project.", "r²SCAN puts Cu's and Ag's filled d levels too high, so such a compound's gap is typically 0.8 to 1.5 eV too narrow, and can close."], "caution": "Some of these results are doubtful; see the notes after them.", "structure": {"cell": {"a": 10.624, "b": 3.081, "c": 6.453, "beta": 94.83}, "sites": [["Ag", "4i", 0.1387, 0, 0.449], ["Pt", "4i", 0.3842, 0, 0.0557], ["O", "4i", 0.069, 0, 0.7526], ["O", "4i", 0.1833, 0, 0.1291]], "relaxed_in": "r²SCAN", "before_relaxation": {"source": "a calculated one from the Alexandria database", "space_group": "C2/m", "cell": {"a": 10.814, "b": 3.124, "c": 6.531, "beta": 95.03}, "sites": [["Ag", "4i", 0.1392, 0, 0.4482], ["Pt", "4i", 0.3844, 0, 0.0568], ["O", "4i", 0.068, 0, 0.7519], ["O", "4i", 0.1831, 0, 0.127]]}}, "values": {"formation_energy_eV_per_atom": -0.432, "energy_above_hull_meV_per_atom": 51, "cohesive_energy_eV_per_atom": 3.99, "band_gap_eV": 0.28, "gap_is_direct": false, "least_direct_gap_eV": 0.92, "density_g_per_cm3": 10.57, "volume_Å3_per_atom": 13.16, "magnetic_order": "none", "formation_energy_with_spin_orbit_eV_per_atom": -0.442, "band_gap_with_spin_orbit_eV": 0.33, "least_direct_gap_with_spin_orbit_eV": 0.95, "dimensions_of_bonding": 3, "is_polar": false, "nearest_neighbours_Å": {"Pt–O": 2.01, "Ag–O": 2.15}, "neighbours": {"Ag": "3 O (1 at 2.15, 1 at 2.16 and 1 at 2.47 Å, the nearest two 173° apart) and 5 Ag (2 at 2.85, 1 at 3.07 and 2 at 3.08 Å)", "Pt": "5 O (2 at 2.01, 2 at 2.04 and 1 at 2.23 Å) and 1 Pt at 2.62 Å [distorted PtO₅ square pyramid]", "O1": "2 Pt at 2.01 Å and 2 Ag at 2.15 and 2.47 Å", "O2": "3 Pt (2 at 2.04 and 1 at 2.23 Å) and 1 Ag at 2.16 Å"}, "shortest_distances_of_other_pairs_Å": {"Ag–Pt": 3.58}, "lowest_mixture_of_other_formulas": [{"formula": "AgPt3O6", "space_group": "Cmmm", "share_of_atoms": 0.833, "formation_energy_eV_per_atom": -0.58, "structure_is_from": "Alexandria"}, {"formula": "Ag", "share_of_atoms": 0.167}], "energy_above_that_mixture_meV_per_atom": 51}, "notes_on_the_results": {"notes": ["With a gap as narrow as this crystal's, r²SCAN can put the wrong valley lowest, as it does in Ge.", "Through its 3 O, Ag shares an edge with 1 Ag, and corners with 7 Pt. Through its 5 O, Pt shares edges with 4 Pt, and corners with 7 Ag.", "Another structure of this formula, one from the Materials Project in space group P2/m, lies 28 meV per atom below the crystal. That structure has a formation energy of −0.460 eV per atom and 13.6 Å³ per atom, and is listed with 8 atoms in its primitive cell. On its own mesh of k-points, that structure's gap is 0.7 eV in r²SCAN (a full calculation, which looks between those k-points, may find it up to 1 eV narrower, or closed).", "No lower state came from starting with parallel or opposed spins.", "The band gap is indirect, from the zone-boundary point k = (0.5, 0.5, −0.5) to a point near k = (0, 0.33, 0.5). The least direct gap lies at a point near k = (0.25, 0.4, −0.43). Here k is in the reciprocal axes of the conventional cell."]}, "run_times": {"relaxation_and_ground_state": ["The learned potential PET-MAD, first guess at the structure, which DFT may not use (8 atoms): 12 s on 4 vCPUs (AMD EPYC).", "Our DFT code, r²SCAN single point, 5 runs (8 atoms): from 5 s (108 k-points, light settings) to 16 s (384 k-points) on 4 vCPUs (AMD EPYC), summing to 50 s.", "Our DFT code, r²SCAN relaxation (8 atoms, 200 k-points, 7 steps): 8 s on 16 vCPUs (AMD EPYC).", "Our DFT code, r²SCAN single point with band energies (8 atoms, 200 k-points, bands at 321 k-points): 11 s on 16 vCPUs (AMD EPYC).", "Our DFT code, r²SCAN single point with band energies, 2 runs (8 atoms, 200 k-points): 9 s (bands at 30 k-points) and 11 s (bands at 66 k-points) on 4 vCPUs (AMD EPYC).", "Our DFT code, r²SCAN+SOC single point with band energies (8 atoms, 108 k-points, bands at 13 k-points): 10 s on 16 vCPUs (AMD EPYC).", "Together these used 13 vCPU-minutes."]}}